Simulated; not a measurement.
{"formula": "PtBr2", "space_group": "R-3m", "property": "refractive index and optical absorption", "method": {"name": "r²SCAN+rVV10 by independent particles, moved to HSE06's gap, without excitons, local fields, phonons or spin–orbit coupling", "program": "dft", "known_error": "In our tests on three crystals of molecules or rare-gas atoms the refractive index was 6 to 9% too high, partly because their relaxed cells are denser than the measured ones."}, "notes": ["If p, d or f levels of Pt form a band edge, spin–orbit coupling mixes them, which can brighten a weak or forbidden transition, though not one that parity forbids.", "The onsets rest on HSE06's gap, which is too narrow in such crystals, and leave out excitons, which lower a real edge and so take back much of that error, or reverse it. In our two tests, that gap lay 0.3 and 0.4 eV above the measured edge of absorption.", "The remaining notes are on the crystal's structure and ground state.", "With spin–orbit coupling a gap in r²SCAN+rVV10 is usually too narrow, so it needn't be nearer the real one than the gap without."], "caution": "Some of these results are doubtful; see the notes after them.", "structure": {"cell": {"a": 13.569, "c": 9.133}, "sites": [["Pt", "18h", 0.0858, 0.9142, 0.8408], ["Br", "18f", 0.2531, 0, 0], ["Br", "18h", 0.085, 0.915, 0.3131]], "relaxed_in": "r²SCAN+rVV10", "starting_structure": "a calculated one from the Materials Cloud three-dimensional crystals database, as copied in the data set Massive Atomic Diversity"}, "values": {"refractive_index_at_long_wavelengths": 2.4, "electronic_permittivity": 5.77, "refractive_index_at_589_nm": 2.59, "refractive_index_at_589_nm_by_polarisation": {"across c": 2.6, "along c": 2.57}, "birefringence_at_long_wavelengths": 0.018, "birefringence_at_589_nm": 0.026, "abbe_number": null, "onset_of_direct_absorption_at_1_per_μm_eV": 2.84, "onset_above_band_gap_eV": 0.18, "onset_of_direct_absorption_at_10_per_μm_eV": 3.15, "direct_absorption_at_589_nm_per_μm": 0, "efficiency_of_an_ideal_solar_cell_0.5_μm_thick_by_direct_absorption_percent": 6.3}, "ground_state": {"method": "r²SCAN+rVV10", "program": "dft", "energy_above_hull_meV_per_atom": 33, "magnetic_order": "none"}, "notes_on_the_results": {"notes": ["Every transition is moved up by 1.00 eV, which makes the least direct gap 2.66 eV, as in HSE06. That is also its band gap.", "The transition across r²SCAN+rVV10's least direct gap, at Γ, is forbidden or nearly so: its Kane energy 2|p|²/m is under 0.01 eV. The first transition at that point whose mean Kane energy is 1 eV or more lies 0.94 eV higher.", "The polarisations' onsets lie close together: their spread, from where one reaches 1 per μm to where all do, is 0.01 eV.", "Up to 10 eV, the mean ε₂, smoothed by 0.1 eV, has 6 peaks, of which the lowest in energy and the most prominent are 8.2 at 3.7 eV, 6.5 at 4.5 eV, 7.3 at 5.8 eV and 5.8 at 6.5 eV.", "The mean index rises by 0.1964 from 656 to 486 nm, for an Abbe number of 8.1, which doesn't count, since the crystal absorbs at or near those wavelengths.", "Sunlight (AM1.5G) offers 4.4 mA/cm² above the band gap of 2.66 eV, of which a film 500 nm thick on a mirror, with no reflection at its front, absorbs 2.9. With only the radiative loss of a perfect absorber with that gap, a film's efficiency would be 6.3%.", "Spin–orbit coupling, which is left out, narrows the least direct gap by 0.23 eV, and may move the onsets by as much.", "The remaining notes are on the crystal's structure and ground state.", "The crystal's relaxation moved far from the starting structure.", "In our tests on crystals of molecules, so narrow a gap in r²SCAN+rVV10 was typically 25 to 40% narrower than HSE06's."]}, "run_times": {"this_property": ["HSE06 single point with band energies (18 atoms, 3×3×3 k-mesh, bands at 3 k-points): 40 s on 16 vCPUs (Intel Xeon 6975P-C).", "r²SCAN+rVV10 single point with independent-particle optics (18 atoms, 32 k-points, 213 bands, k·p interpolation between the k-points): 2.0 min on 4 vCPUs (AMD EPYC).", "r²SCAN+rVV10 single point with independent-particle optics (18 atoms, 32 k-points, 1 k-point for the optics, 63 empty bands): 46 s on 4 vCPUs (AMD EPYC).", "Together these used 22 vCPU-minutes."]}}